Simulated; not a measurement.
{"formula": "TlFe2Cl6", "space_group": "C2", "property": "orbital make-up of the electronic states", "method": {"name": "r²SCAN+U+rVV10 (U = 2.5 eV on Fe), with Löwdin's projections of the states", "program": "our DFT code", "known_error": "In our tests on eleven compounds of Cr to Ni, VASP's U, which acts on other orbitals than our DFT code's, gave the d states 1 to 9 points more of the valence edge, in one made the lowest empty state another band's, and moved the d states' centre up by up to 0.4 eV and the anion's p down by up to 0.6 in the five where those were compared, while another choice of orbitals often changes a share by 10 to 60% of itself."}, "notes": ["Our DFT code projects the states on free atoms' orbitals, made orthogonal by Löwdin's method, and our own script averages over energy, so counts and shares are approximate.", "A shell's centre is the mean energy of the middle 80% of its filled states, over all its element's atoms, and its marks are the means around their 10% and 90% points. Its count includes its share of the bonds, so a formally empty shell has one too.", "Energies are from the valence-band top, and states are counted down to −12 eV, or −17 for Tl 6s, Tl 6p and Cl 3p. A shell may have gaps between its marks, so its centre is a mean and needn't be a level. Weight in a distant band can pull a mark far out, and the centre too.", "The U lowers the filled states of the shell that it acts on and raises the empty ones, so these figures depend on its size.", "The shares of the highest filled and the lowest empty state are means over any states that are degenerate with them. Those within 0.3 eV can differ, since a flatter band nearby can outweigh that state.", "The rest of the states lies in shells that aren't named, such as most elements' outer s, or in no orbital, as between the atoms. Most metals' empty p shells aren't projected on, so their neighbours' counts and shares take in part of that weight.", "These states are calculated without spin–orbit coupling, which would split Tl 6p.", "The remaining notes are on the crystal's structure and ground state.", "In our tests on five chlorides and bromides, the gap in r²SCAN with a U was up to 1.5 eV too narrow.", "r²SCAN+U+rVV10 can choose the wrong magnetic order, or give one to a crystal that really has none.", "With a U, an order of the d orbitals can distort a crystal far more than it really does."], "caution": "The crystal's structure or ground state is in some doubt; see the notes after the results.", "values": {"filled_shells": {"Tl 6s": {"electrons_per_atom": 2.0, "centre_eV": -3.36, "lower_mark_eV": -5.1, "upper_mark_eV": -0.8}, "Tl 6p": {"electrons_per_atom": 0.7, "centre_eV": null, "lower_mark_eV": null, "upper_mark_eV": -1.6}, "Fe 3d": {"electrons_per_atom": 6.0, "centre_eV": -4.84, "lower_mark_eV": -7.2, "upper_mark_eV": -1.1}, "Cl 3p": {"electrons_per_atom": 5.5, "centre_eV": -2.63, "lower_mark_eV": -4.6, "upper_mark_eV": -1.2}}, "shares_within_0.3_eV_of_the_valence_band_top_percent": {"Fe 3d": 80, "Cl 3p": 17, "the rest": 2}, "shares_within_0.3_eV_of_the_conduction_band_bottom_percent": {"Fe 3d": 78, "Cl 3p": 18, "Tl 6p": 1, "the rest": 3}, "shares_of_the_highest_filled_state_percent": {"Fe 3d": 79, "Cl 3p": 19, "the rest": 1}, "shares_of_the_lowest_empty_state_percent": {"Fe 3d": 86, "Cl 3p": 11, "the rest": 3}}, "structure": {"cell": {"a": 12.792, "b": 13.916, "c": 6.065, "beta": 97.38}, "sites": [["Tl", "2a", 0, 0, 0], ["Tl", "2b", 0, 0.2415, 0.5], ["Fe", "4c", 0.1905, 0.6966, 0.9885], ["Fe", "4c", 0.1939, 0.5296, 0.4711], ["Cl", "4c", 0.1007, 0.412, 0.2966], ["Cl", "4c", 0.1194, 0.8225, 0.8192], ["Cl", "4c", 0.1292, 0.0332, 0.482], ["Cl", "4c", 0.1327, 0.5588, 0.8258], ["Cl", "4c", 0.1363, 0.201, 0.9883], ["Cl", "4c", 0.1411, 0.6883, 0.3294]], "relaxed_in": "r²SCAN+U+rVV10 (U = 2.5 eV on Fe)", "starting_structure": "a calculated one from the Open Quantum Materials Database"}, "ground_state": {"method": "r²SCAN+U+rVV10", "program": "our DFT code", "energy_above_hull_meV_per_atom": 98, "magnetic_order": "antiferromagnetic"}, "notes_on_the_results": {"notes": ["Part of Tl 6p lies far down, among the s bands, which pull its lower mark down to −15.0 eV, and can pull its centre too, which comes out at −5.50 eV, so neither is given as a value.", "The remaining notes are on the crystal's structure and ground state.", "The crystal's relaxation began in space group C2/c with 18 atoms in the primitive cell, and didn't keep that symmetry.", "The electrons with a U may settle in several states, and this is the lowest that a search found in this cell."]}, "run_times": {"this_property": ["Our DFT code, r²SCAN+U+rVV10 single point with density of states (36 atoms, 36 k-points, 180-point k-mesh for the density of states, spin-polarised): 9.4 min on 16 vCPUs (Intel Xeon)."]}}